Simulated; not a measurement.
{"formula": "Sc2Ir4GaAl", "space_group": "P4/mmm", "property": "relaxed structure and formation energy", "method": {"name": "r²SCAN", "program": "our DFT code", "known_error": "On alloys and other crystals with few anions or none in our tests, it missed measured formation enthalpies by 0.05 eV per atom and volumes by 1.5% on average. Its competing phases and elements may have used one too. Put on one zero, their energies agreed within 0.13 meV per atom in nine of ten, but about one magnetic run in fifty ended in another state."}, "notes": ["A learned potential took the relaxation's first steps, and DFT finished it. No distortion of lower symmetry was looked for, except any that an order of spins or orbitals brings, so the crystal may be unstable against one.", "The values with spin–orbit coupling rest on a further run, with no atom moved. All the others leave it out. In our tests on six compounds, our DFT code and VASP differed by 0.01 eV per atom on average in the coupling's effect on the formation energy.", "The hull is built from a list of measured and predicted phases of these elements, in the same method. Most of those were relaxed by a learned potential and then loosely by DFT, which in a few left the potential's cell as it was.", "In our tests the cohesive energies of 22 transition metals missed by 0.4 eV per atom on average, and a compound carries its elements' errors in proportion.", "The states at the Fermi level are averaged over about 0.1 eV.", "A label such as Sc1 counts that element's sites, in the structure's order.", "Our list of phases has no other structure of this formula, so none was compared."], "values": {"formation_energy_eV_per_atom": -0.984, "energy_above_hull_meV_per_atom": 0, "cohesive_energy_eV_per_atom": 6.36, "band_gap_eV": 0.0, "states_at_fermi_level_per_eV_per_atom": 0.07, "unenhanced_sommerfeld_coefficient_mJ_per_K2_per_mol_of_atoms": 0.17, "density_g_per_cm3": 13.27, "volume_Å3_per_atom": 14.95, "magnetic_order": "none", "formation_energy_with_spin_orbit_eV_per_atom": -0.959, "band_gap_with_spin_orbit_eV": 0.0, "states_at_fermi_level_with_spin_orbit_per_eV_per_atom": 0.08, "dimensions_of_bonding": 3, "is_polar": false, "nearest_neighbours_Å": {"Ir–Al": 2.68, "Sc–Ir": 2.68, "Ir–Ga": 2.7}, "neighbours": {"Sc1": "8 Ir at 2.68 Å, 4 Al at 3.10 Å and 2 Ga at 3.10 Å", "Sc2": "8 Ir at 2.70 Å, 4 Ga at 3.10 Å and 2 Al at 3.10 Å", "Ir": "4 Sc (2 at 2.68 and 2 at 2.70 Å), 2 Al at 2.68 Å, 2 Ga at 2.70 Å and 6 Ir (1 at 3.08, 4 at 3.10 and 1 at 3.13 Å)", "Ga": "8 Ir at 2.70 Å and 6 Sc at 3.10 Å", "Al": "8 Ir at 2.68 Å and 6 Sc at 3.10 Å"}, "lowest_mixture_of_other_formulas": [{"formula": "ScIr2Al", "space_group": "Fm-3m", "share_of_atoms": 0.5, "formation_energy_eV_per_atom": -1.095, "structure_is_from": "the Materials Project"}, {"formula": "ScIr2Ga", "space_group": "Fm-3m", "share_of_atoms": 0.5, "formation_energy_eV_per_atom": -0.872, "structure_is_from": "the Materials Project"}], "energy_above_that_mixture_meV_per_atom": 0}, "structure": {"cell": {"a": 4.389, "c": 6.208}, "sites": [["Sc", "1a", 0, 0, 0], ["Sc", "1d", 0.5, 0.5, 0.5], ["Ir", "4i", 0, 0.5, 0.2478], ["Ga", "1b", 0, 0, 0.5], ["Al", "1c", 0.5, 0.5, 0]], "relaxed_in": "r²SCAN", "before_relaxation": {"source": "a calculated one from the Open Quantum Materials Database", "space_group": "P4/mmm", "cell": {"a": 4.419, "c": 6.254}, "sites": [["Sc", "1a", 0, 0, 0], ["Sc", "1d", 0.5, 0.5, 0.5], ["Ir", "4i", 0, 0.5, 0.2476], ["Ga", "1b", 0, 0, 0.5], ["Al", "1c", 0.5, 0.5, 0]]}}, "notes_on_the_results": {"notes": ["The formation energy is relative to hcp Sc (ferromagnetic in r²SCAN, unlike the real metal; the moments lower it by about 40 meV per atom), fcc Ir, α-Ga and fcc Al.", "The relaxed crystal is itself among the listed phases, one from OQMD.", "No lower state came from starting with parallel spins.", "It has no gap, as the valence and conduction bands overlap, by at least 0.38 eV.", "With spin–orbit coupling it has no gap, as the valence and conduction bands overlap by at least 0.27 eV. Without it there is none, as they overlap by at least 0.38 eV. The two overlaps come from different k-points, so a change in them needn't all be the coupling's."]}, "run_times": {"relaxation_and_ground_state": ["The learned potential PET-MAD, first guess at the structure, which DFT may not use (8 atoms): 13 s on 4 vCPUs (Intel Xeon).", "Our DFT code, r²SCAN single point, 5 runs (8 atoms): from 9 s (72 k-points, spin-polarised) to 17 s (720 k-points) on 4 vCPUs (AMD EPYC), summing to 61 s.", "Our DFT code, r²SCAN relaxation (8 atoms, 294 k-points, 5 steps): 16 s on 4 vCPUs (AMD EPYC).", "Our DFT code, r²SCAN single point with band energies, 3 runs (8 atoms, 392 k-points): from 11 s (bands at 18 k-points) to 17 s (bands at 186 k-points) on 4 vCPUs (AMD EPYC), summing to 40 s.", "Our DFT code, r²SCAN single point with band energies (8 atoms, 392 k-points, bands at 560 k-points): 13 s on 16 vCPUs (AMD EPYC).", "Our DFT code, r²SCAN single point with density of states (8 atoms, 245 k-points, 1,960-point k-mesh for the density of states): 15 s on 4 vCPUs (AMD EPYC).", "Our DFT code, r²SCAN+SOC single point with density of states (8 atoms, 245 k-points, 1,960-point k-mesh for the density of states): 16 s on 16 vCPUs (AMD EPYC).", "Our DFT code, r²SCAN+SOC single point with band energies (8 atoms, 245 k-points, bands at 12 k-points): 9 s on 16 vCPUs (AMD EPYC).", "Together these used 20 vCPU-minutes."]}}